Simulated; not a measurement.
{"property": "adsorption energy beyond DFT", "adsorbate": "CF2", "adsorbate_name": "difluorocarbene", "adsorbate_formula": "CF2", "surface": "bare W(110)", "series": ["Adsorption of CFx on bare W(110), changing the number of F", "Adsorption of CF2 on the close-packed faces of bare metals, changing the metal", "Adsorption of CF2 on the metals, nitrides and oxides that meet in selective deposition, changing the surface"], "definition": "The energy of the slab with one adsorbate, less those of the relaxed clean slab and the free adsorbate, so that a negative one means binding. It has no zero-point, thermal or spin–orbit term.", "slab": "The slab was cut from the bulk crystal, with 4 atomic layers. The lowest 2 are held at the bulk's places. Its cell has 64 W, and one adsorbate on one side, which is 0.88 per nm².", "structures": "A value beyond DFT is from single points in our DFT code on r²SCAN+rVV10's lattice and structures, and not at its own minimum. The structure with the adsorbate is the lowest found in which it stays whole, from poses that learned potentials proposed. Its C is bonded to 3 W of the surface; 2 of its F are each bonded to 1 W of the surface.", "methods": {"RPA": "Exact exchange and the RPA's correlation on PBEsol's orbitals, with PAW, cutoffs of 570 eV for the orbitals and 200 eV for the response, and our DFT code's own corrections for that cutoff and for the mesh. It takes the whole slab, without spin, in a cell 22 Å high, with a shifted 2×2 mesh, and the free adsorbate in a box. The slab has Fermi–Dirac smearing of 0.1 eV.", "the functionals": "Plane-wave PAW DFT in our DFT code, with a dipole correction and Gaussian smearing of 0.2 eV, extrapolated to none. r²SCAN+rVV10 relaxed the slabs at a cutoff of 570 eV with a Γ-centred 3×3 mesh. rev-vdW-DF2 and vdW-DF2 each relaxed the lowest structure and its references again, with no search of its own (so a looser form may be lower in it) and with the slab scaled to its own lattice, at 510 eV (570 for vdW-DF2). VASP 6.6.1 repeated the main single points at 600 eV, from two starts of the spins and with a free moment. Its slabs had real-space projectors, and each of their starts began with a rough run in RPBE. The free adsorbate is in a box, at Γ with 0.01 eV of smearing. Our DFT code's cutoffs are the middle of a smooth edge, and its single points have its search for lower electronic states. The slab's runs have no spin."}, "known_errors": {"beyond DFT": "This sort of face and adsorbate is unchecked against measurements. Against 16 measured energies of NH₃ and small organic molecules on Cu, Ag, Au and Pt, RPA erred by 0.12 eV (18%) on average, and missed our marks for changes between like cases; r²SCAN+rVV10 erred by 0.22 eV (31%) in the same cases. In tests of convergence alone, a finer mesh or a higher response cutoff moved the RPA by 0.01 eV (1%) on average.", "the functionals": "Against 21 measured energies of atoms, CH₃, CO and NO on late transition metals, most at a higher coverage than ours, r²SCAN+rVV10 failed our check. It missed them by 0.55 eV on average (23% of their mean), always binding too strongly, and changes between like cases by 0.14 eV (38%). The other methods' errors in the energies were 20% in rev-vdW-DF2, 8% in vdW-DF2 and 8% in RPBE. For CO and NO alone r²SCAN+rVV10's error was 51%, and it put CO on another site on 4 of 5 metals where it is measured on top. None of those adsorbates had F. Against the RPA on its own structures, on Cu, Ru, Mo and TiN, r²SCAN+rVV10 bound molecules more strongly by 0.42 eV on average (44%, in 38 cases), and atoms and radicals by 0.45 eV (12%, in 17). rev-vdW-DF2 did so by 21% and 13%. In 70 random cases, two searches that were at least as thorough as this one differed by over 0.05 eV in five (by up to 1.2 eV, or about 50%), and in a sixth only one of them found a minimum with the molecule whole. So a lower structure is missed in a few per cent or more. In 25 cases, 1.3 to 2 times the area moved the energy by 0.02 eV on average (1%), and 0.19 at most. On ten metallic faces two more held layers moved CO's and O's energies by 0.06 eV on average (2%), and by 0.13 at most."}, "notes": ["In r²SCAN+rVV10 the search also met a lower product of a reaction, so the whole adsorbate is at best metastable."], "adsorption_energy_eV": {"RPA": -2.08, "r²SCAN+rVV10": -2.79, "rev-vdW-DF2": -2.5, "vdW-DF2": -1.99}, "agreement": "All the methods agree on the sign.", "structure": {"about": "In Å, from the slab's nearest atom, with z along the outward normal.", "cell_ang": [[10.951, 0.0, 0.0], [-3.65, 10.325, 0.0], [0.0, 0.0, 24.0]], "adsorbate": ["C -1.10 0.78 1.54", "F -0.91 1.98 2.26", "F -2.17 0.20 2.26"], "nearest_atoms_of_the_slab": ["W 0.00 0.00 0.00", "W -2.82 0.05 -0.04", "W -0.99 2.64 -0.04", "W -3.74 2.64 -0.09", "W 1.80 2.61 -0.09", "W -1.87 -2.56 -0.09", "W -1.87 1.32 -2.22", "W -5.54 0.04 -0.07", "W -1.88 5.21 -0.07", "W 0.87 -2.55 -0.06"]}, "run_times": ["the RPA on PBEsol's orbitals, in our DFT code (67 atoms): 243 s on one H100.", "the RPA on PBEsol's orbitals, in our DFT code, 2 runs (3 to 64 atoms): 18 to 197 s each on one H200."]}